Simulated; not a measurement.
{"film": "Ru", "face": "Ru(0001)", "precursor": "Ru(cod)(CO)3", "co_reactants": ["N2O"], "abbreviations": {"cod": "1,5-cyclooctadiene, C8H12"}, "about": "A calculated cycle of thermal atomic layer deposition (ALD), in growth on one face of the film itself, so it says nothing of nucleation on another material. Its values are calculated, and use a measurement only where they say so. The precursor and the process may never have been tried, and volatility wasn't calculated. * marks an adsorbed species, (g) a gas and (s) a solid. Formulas show which atoms are joined, and no multiple bonds.", "caveat": "In rev-vdW-DF2's tests of this slab with Cl, CO and an adatom, a finer k-mesh than the energies' moved an energy of adsorption by up to 0.01 eV (0.5%), a wider cell (where the site was the same) by 0.01 eV (0.6%), and more held layers by 0.07 eV (3.3%), where the percentages are of those energies' mean size.", "series": ["Thermal ALD on Ru(0001) with N2O, in which the metal's precursor changes", "Thermal ALD on Ru(0001) from Ru(cod)(CO)3, in which the co-reactant changes", "Thermal ALD from Ru(cod)(CO)3 and N2O, in which the film or its face changes"], "conditions": "Ru(cod)(CO)3 at 10 Pa for 2 s, then N2O at 100 Pa for 10 s, each followed by 5 s in vacuum.", "method": {"slab": "The slab was cut from the crystal at rev-vdW-DF2's lattice (a = 2.711, c = 4.276 Å), and is 6.4 Å thick, with its lowest 50% of atoms held.", "dft": "Plane-wave PAW DFT in our DFT code. Each adsorbed fragment and each step was calculated alone on a slab about 11 to 14 Å wide. Learned potentials proposed poses and paths, and rev-vdW-DF2 gave the structures and the adsorbates' harmonic vibrations. r²SCAN+rVV10, optB88-vdW and RPBE are single points on those. optB88-vdW is close kin to rev-vdW-DF2, so their agreement shows little. RPBE has no dispersion, and can leave a molecule unbound on those structures, which acts as a false barrier to its landing, so its kinetics means little for bulky precursors.", "network": "The steps were listed by rule: the loss of each ligand, the scissions of small fragments, chosen transfers of H and of ligands, and the ways to volatile products. A step outside that list may be faster. A metal complex or silane that any of our cycles doses is taken only in the pose in which it lands, even where a step makes it on the face. Some have a form that is lower by 0.2 to about 2 eV, so such a step can be far too slow. A larger ligand breaks down only by the one or two routes that a rough search with the learned potential PET-MAD found easiest, and takes H in one order. That choice matters: for one Ru precursor, adding other cycles' carbon fragments cut the growth 7 to 600 times, and the precursor's own deposition thousands of times.", "rates": "Harmonic transition-state theory, on the adsorbates' own modes less a saddle's lowest, with those under 50 cm⁻¹ raised to that, and ideal gases with their full entropy. There's no tunnelling, and equivalent paths count once. Diffusion and a molecule's landing in its adsorbed state are assumed to have no barrier. An atom joins or leaves a solid, with no barrier, as a bare adatom. On a flat face a lone one usually lies well above the solid, so the last ligand may leave more easily at a real step or island. A metal atom can also do so with one of the face's O, as at a kink, and in a further run with one halogen. Either can give etching, which may or may not be real. Where DFT's layers of a compound film's own elements, or of Al or Zn, gather into islands, atoms also pass straight between those and the solids, which can speed etching as well as growth, though a step's values are a lone adatom's. Other atoms first have to leave theirs.", "simulation": "Our own mean-field rate equations, with 15 sites a nm² and nothing fitted to measurements, ran from the clean face for up to 100 cycles. Residues can go on building up for thousands, so even a growth that isn't marked as still changing may later fall, or stop. By-products never return, one with a metal, Si or B but no C or H leaves no faster than its vapour pressure in that functional allows (where it isn't also a reactant, and the calculated solids and 100 Pa of O2 can make it up; RPBE's is often many powers of ten above the others', and can give false etching), and the face keeps its structure. In a cycle, residues stay on top and block the face, and a solid that their chemical potentials favour is only noted. The precursor was also run by itself, on the steps that all its cycles on this face share, and once more with its metal's carbides, nitrides, oxides and phosphides free to grow and one atomic layer of the film within reach. Any carbon of its own can also become graphite, with no barrier, in a third such run, and in no other. In those three its own O, and its N except on a nitride, are crowded as its other fragments are. No other solid has a surface of its own, so the model can miss the growth of an oxide that ends a real window. The cycles ended sooner only where they repeated exactly, or were very slow to integrate. Any others are marked as still changing if their deposit varied by over 5% plus 0.005 atoms a nm² in the last 30, unless they swing. A swing's mean can depend on the time steps. Bare foreign adatoms that are under 1e-20 a site name no solid, unless the face also holds islands of them, or bare carbon chains.", "crowding": "A fragment's binding weakens as in DFT's layers of it, or of one with the same two or more atoms other than H, and steeply beyond the densest, which a small cell can make too sharp for a large ligand. Any other, and NH3, is raised by the layer's spreading pressure times its van der Waals footprint, and if it's volatile by at most its binding. Any attraction in DFT's layers is left out, unless single atoms gather into islands. A gas with a calculated vapour pressure counts as volatile above 1e-4 Pa, a sharp switch that can itself start or stop the growth. Only this cycle's own layers lend their curves, so another cycle on this face may crowd the same fragment differently. A molecule that may lie on top of the layer takes almost no room, so one that evaporates slowly can pile up past a layer. A metal complex's saddle is raised as its reactants are, and any other by the mean of its two sides. There are no hydrogen bonds between unlike species, so NH3 and H2O are hindered too much. In 5678 of our rev-vdW-DF2 calculations of a fragment or a saddle in a layer of another, made after this rule was chosen, the mean rise was 0.52 eV, and 0.80 eV by this rule, whose mean error was 0.50 eV (77% of the rises' mean size). 40% of those layers were of O, CO, Cl or F, and 75% on pure metals. A full layer can jam, since a step's products need their whole size in it, which can give a false lack of growth. Growth can be very sensitive to those sizes: making one residue 7% smaller cut one cycle's a hundredfold, and giving fragments that differ only in H their own sizes, in place of one, moved some onsets by over 200 K, in several functionals alike. The model also assumes that H crowds only H, that bare metal atoms crowd only each other, that a co-reactant's own O, N, halogen, Si, B, Al or Zn species crowd only each other (but for O beside a halide or oxide precursor), and that all the rest crowd each other. In DFT's layers those groups do crowd each other. The assumption stands in for a real layer's defects and for reactions on top of it, so the groups' amounts can add up to more than a real face holds. One further run has a single group. Where a layer was calculated in two cells, and its lone fragment binds more strongly in the wider one than in the narrower, that gain is left out, as is any smaller repulsion."}, "checks_against_measurements": ["This model missed our pass mark against published processes (70% of each outcome right, and temperatures within 50 K, better than guessing their median and 75% in order). So did an earlier version, whose cases guided its changes. It ran at its own doses, on flat faces, and is fitted to no case, but wasn't built blind to any. Growth counted, self-limited or not, at any temperature that the paper tried, unless one foreign solid stayed favoured. The figures are rev-vdW-DF2's. Its new cases are too few for a pass. Of 6 processes that grew the metal, it grew it in 3, but all of those are just old cases with one more dose. In 6 that grew an oxide or a nitride, it grew no metal, but nothing else either. For 7 precursors, its temperatures of decomposition were a mean 219 K from the published ones (42% of the absolute temperature; +162 K with its sign), or 120 K (23%; +40 K) if their carbon can become graphite, against 85 K for guessing their median. Many of the published ones are only upper bounds, and one is disputed. On the old cases, which are no test of the changes, it grew the metal in 19 of the 24 that did (RPBE in 4, and rev-vdW-DF2 in 2 if every adsorbate crowds every other), and wrongly in 3 of the 11 that didn't. It was off by 78 K (16%; +58 K) in 18 lowest reported temperatures of growth, against 47 K for guessing, and by 267 K (50%; +255 K) in 8 of decomposition, or 126 K (24%; +37 K) with graphite, against 86 K. Temperatures outside 50 to 650 °C count as those ends, and without graphite 9 of the 15 precursors didn't decompose below 650 °C. Most of the processes that grew the metal burn the ligands of Ru, Rh or Ir, and none confirms the model's growth from a chloride, or of a silicide or an aluminide.", "Against the tabulated enthalpies of 26 whole reactions of 12 precursors (halides, carbonyls and RuO₄), for each molecule of precursor, the mean absolute error was 1.57 eV (47% of the mean size) in rev-vdW-DF2, 1.59 (47%) in r²SCAN+rVV10, 1.94 (57%) in optB88-vdW and 1.76 (52%) in RPBE. Every one was too far uphill in every method, so the methods' spread doesn't show this error. VASP repeated three of them in all but RPBE, and was a further 0.05 to 0.36 eV uphill (2% to 13% of the error). In rev-vdW-DF2, 93 differences between them of over 0.3 eV (5.1 on average) were 15% off, and 95% had the right sign. So rev-vdW-DF2 missed our pass mark (0.5 eV and 15%). For 3 that burn two precursors' ligands, the mean absolute error was 5.53 eV (8.9% of the mean size) in rev-vdW-DF2, 4.46 (7.1%) in r²SCAN+rVV10, 5.67 (9.1%) in optB88-vdW and 4.88 (7.8%) in RPBE. So rev-vdW-DF2 missed our pass mark (the same).", "Against 15 barriers of small molecules on Ru, Rh, Ir and NiAl, derived from measurements (three are those of functionals that match molecular beams, one of them RPBE), the mean absolute error was 0.41 eV (46% of the mean size) in rev-vdW-DF2, 0.50 (55%) in r²SCAN+rVV10, 0.35 (39%) in optB88-vdW and 0.16 (18%) in RPBE. On average rev-vdW-DF2 put the 7 from the gas 0.56 eV (77%) too low, the 5 splittings on the surface 0.29 eV (31%) too low and the 3 recombinations 0.28 eV (22%) too high. In rev-vdW-DF2, 29 differences between them of over 0.2 eV (0.87 on average) were 58% off, and 86% had the right sign. So rev-vdW-DF2 missed our pass mark (0.2 eV and 25%, with differences under 50% off and 85% right in sign). RPBE met it. Trends between faces are barely tested. No measured case had a halogen, a precursor or a large ligand, or was on Mo or a silicide.", "Against 9 binding energies of H, O and small molecules on Ru, Rh and Ir, derived from measurements, the mean absolute error was 0.33 eV (29% of the mean size) in rev-vdW-DF2, 0.49 (43%) in r²SCAN+rVV10, 0.33 (29%) in optB88-vdW and 0.29 (25%) in RPBE. In rev-vdW-DF2, all of them were too strong. RPBE's error is mostly that of NH₃ and two alkanes, which it binds too weakly or not at all. In rev-vdW-DF2, 7 differences between them of over 0.2 eV (0.61 on average) were 25% off, and 100% had the right sign. So rev-vdW-DF2 missed our pass mark (0.2 eV and 25%, with differences under 50% off and 85% right in sign). Trends between faces are barely tested. No measured case had a halogen, a precursor or a large ligand, or was on Mo or a compound."], "this_network": {"fragments": 110, "steps": {"with a saddle": 181, "with no saddle on their lowest proposed path": 3, "with an estimated top": 5}, "layers": 17}, "how_steps_are_given": "Each functional's list is the reaction energy and the barrier (electronic, in eV), and log10 of the rate constant per second at 200, 300 and 400 °C. All are for the bare face, and count from reactants that lie apart, so crowding changes them. A rate is the constant times each reactant's coverage, and a landing's is for one site at its dose's pressure. The bonds and the prefactor are rev-vdW-DF2's, and the prefactor goes with the electronic barrier at 300 °C. The lists of fastest steps rank only scissions, chosen transfers and desorption, and not additions or most other reverse steps, which may be faster.", "cycle": {"simulation": "rev-vdW-DF2's at 400 °C", "outcome": "self-limited growth", "its last cycle's balance for each Ru atom, to two figures, without traces but with side reactions, which an endless supply of gas can make huge": "Ru(cod)(CO)3(g) + 16 N2O(g) → Ru(s) + 8.2 CO2(g) + 0.21 HCN(g) + 2.5 CO(g) + 5.7 H2(g) + 16 N2(g) + 0.22 NO(g) + 0.093 H2O(g)", "route": "One closed route along that cycle's net flows, for one unit of Ru. Others run beside it, so its net reaction needn't be the balance.", "net": {"reaction": "Ru(cod)(CO)3(g) + 19 N2O(g) → Ru(s) + 11 CO2(g) + 6 H2(g) + 19 N2(g)", "electronic energy, and free energy at 200, 300 and 400 °C with each gas at 1 bar, in eV": {"rev-vdW-DF2": [-43.4, -55.98, -58.2, -60.46], "r²SCAN+rVV10": [-45.13, -57.72, -59.94, -62.2], "optB88-vdW": [-45.14, -57.73, -59.95, -62.21], "RPBE": [-45.59, -58.18, -60.39, -62.66]}, "agreement": "The functionals agree on the sign at 300 °C, where they differ by up to 2.19 eV, or 4% of its mean size.", "by_other_methods": {"about": "Enthalpy at 298 K, partly from measurement. The gases and the solid's free atoms are in each method, in Gaussians, with rev-vdW-DF2's vibrations. The atoms condense by their elements' measured enthalpies of sublimation (CRC Handbook, 2000), and a compound forms from its elements in rev-vdW-DF2. It has no spin–orbit coupling, whose lowering of a heavy atom would put deposition further downhill. No rate or simulation uses it. Against the tabulated enthalpies of 12 reductions of gaseous halides and oxides by H₂, the mean absolute error was 0.46 eV (20% of the mean size) in ωB97M-V, 0.55 (23%) in ωB97M(2) and 0.35 (15%) in CCSD(T). So ωB97M-V missed our pass mark (0.5 eV and 15%). On the 26 reactions by which the slabs' methods were checked, the mean absolute error was 0.72 eV (21% of the mean size) in ωB97M-V, 0.85 (25%) in ωB97M(2) and 0.32 (9.4%) in CCSD(T). On the 3 that burn ligands, the mean absolute error was 1.68 eV (2.7% of the mean size) in ωB97M-V, 1.68 (2.7%) in ωB97M(2) and 0.32 (2.1%) in CCSD(T) (on the 1 that gave a value). No scored case had Rh or Ir.", "enthalpy_at_25_°C_eV": {"CCSD(T)": -57.61, "ωB97M-V": -58.03, "ωB97M(2)": -56.63}}}, "doses": [{"dose": "Ru(cod)(CO)3", "sum": "Ru(cod)(CO)3(g) + 3 O* → Ru(s) + 2 CCHCHC* + 3 CO2(g) + 4 H2(g)", "steps": [{"step": "Ru(cod)(CO)3(g) → Ru(cod)(CO)3*", "rev-vdW-DF2": [-4.11, 0.0, 3.7, 3.6, 3.6], "r²SCAN+rVV10": [-4.78, 0.0, 3.7, 3.6, 3.6], "optB88-vdW": [-3.94, 0.0, 3.7, 3.6, 3.6], "RPBE": [-1.34, 0.0, 3.7, 3.6, 3.6]}, {"step": "Ru(cod)(CO)3* → Ru(cod)(CO)2* + CO*", "rev-vdW-DF2": [-0.42, 0.06, 12.4, 12.5, 12.7], "r²SCAN+rVV10": [-0.41, 0.07, 12.2, 12.4, 12.6], "optB88-vdW": [-0.45, 0.0, 13.0, 13.1, 13.1], "RPBE": [-0.8, 0.0, 13.0, 13.1, 13.1], "bonds_at_the_saddle": "Ru–O 2.50 Å", "log10_prefactor": 13.1}, {"step": "Ru(cod)(CO)2* → Ru(cod)(CO)* + CO*", "rev-vdW-DF2": [-0.04, 0.49, 9.0, 9.9, 10.6], "r²SCAN+rVV10": [-0.02, 0.54, 8.5, 9.5, 10.2], "optB88-vdW": [-0.12, 0.34, 10.6, 11.2, 11.7], "RPBE": [-0.46, 0.23, 11.7, 12.2, 12.5], "bonds_at_the_saddle": "Ru–C 2.83 Å", "log10_prefactor": 14.2}, {"step": "Ru(cod)(CO)* → Ru(cod)* + CO*", "rev-vdW-DF2": [0.17, 0.29, 10.3, 10.7, 11.0], "r²SCAN+rVV10": [0.11, 0.22, 11.1, 11.4, 11.6], "optB88-vdW": [0.15, 0.31, 10.2, 10.6, 10.9], "RPBE": [0.15, 0.53, 7.8, 8.7, 9.3], "bonds_at_the_saddle": "Ru–O 2.52 Å", "log10_prefactor": 13.3}, {"step": "Ru(cod)* → Ru(cyclo[CCH2CH2CHCHCH2CH2CH])* + H*", "rev-vdW-DF2": [-0.49, 0.21, 11.7, 11.9, 12.0], "r²SCAN+rVV10": [-0.56, 0.21, 11.7, 11.9, 12.0], "optB88-vdW": [-0.36, 0.32, 10.6, 11.0, 11.2], "RPBE": [-0.09, 0.35, 10.3, 10.7, 11.0], "bonds_at_the_saddle": "C–H 1.53 Å", "log10_prefactor": 13.7}, {"step": "Ru(cyclo[CCH2CH2CHCHCH2CH2CH])* → Ru* + cyclo[CCH2CH2CHCHCH2CH2CH]*", "note": "Its top isn't a converged saddle, but is held where a learned potential's was.", "rev-vdW-DF2": [-0.08, 1.02, 2.7, 4.5, 5.8], "r²SCAN+rVV10": [-0.18, 1.01, 2.8, 4.5, 5.8], "optB88-vdW": [0.08, 1.02, 2.7, 4.5, 5.8], "RPBE": [0.38, 1.38, -1.1, 1.3, 3.1], "log10_prefactor": 13.4}, {"step": "cyclo[CCH2CH2CHCHCH2CH2CH]* → cyclo[CCCH2CH2CHCHCH2CH2]* + H*", "rev-vdW-DF2": [-0.56, 0.07, 13.0, 13.1, 13.1], "r²SCAN+rVV10": [-0.59, 0.08, 13.0, 13.1, 13.1], "optB88-vdW": [-0.55, 0.08, 13.0, 13.1, 13.1], "RPBE": [-0.55, 0.06, 13.0, 13.1, 13.1], "bonds_at_the_saddle": "C–H 1.49 Å", "log10_prefactor": 13.7}, {"step": "cyclo[CCCH2CH2CHCHCH2CH2]* → cyclo[CCCH2CH2CHCHCH2CH]* + H*", "rev-vdW-DF2": [-0.34, 0.29, 11.2, 11.5, 11.8], "r²SCAN+rVV10": [-0.36, 0.3, 11.1, 11.4, 11.7], "optB88-vdW": [-0.2, 0.44, 9.6, 10.2, 10.7], "RPBE": [-0.14, 0.49, 9.1, 9.8, 10.3], "bonds_at_the_saddle": "C–H 1.57 Å", "log10_prefactor": 14.1}, {"step": "cyclo[CCCH2CH2CHCHCH2CH]* → cyclo[CCCH2CH2CCHCH2CH]* + H*", "rev-vdW-DF2": [-0.15, 0.31, 11.0, 11.4, 11.7], "r²SCAN+rVV10": [-0.15, 0.32, 10.8, 11.3, 11.6], "optB88-vdW": [-0.11, 0.34, 10.6, 11.1, 11.4], "RPBE": [-0.08, 0.37, 10.3, 10.9, 11.2], "bonds_at_the_saddle": "C–H 1.64 Å", "log10_prefactor": 14.1}, {"step": "cyclo[CCCH2CH2CCHCH2CH]* → cyclo[CCCH2CH2CCCH2CH]* + H*", "rev-vdW-DF2": [-0.38, 0.26, 11.3, 11.7, 11.9], "r²SCAN+rVV10": [-0.47, 0.22, 11.8, 12.1, 12.3], "optB88-vdW": [-0.32, 0.32, 10.7, 11.2, 11.5], "RPBE": [-0.32, 0.32, 10.8, 11.2, 11.5], "bonds_at_the_saddle": "C–H 1.50 Å", "log10_prefactor": 14.0}, {"step": "cyclo[CCCH2CH2CCCH2CH]* → CCH2CH2CCCH2CHC*", "rev-vdW-DF2": [-0.95, 0.44, 8.4, 9.2, 9.7], "r²SCAN+rVV10": [-1.05, 0.43, 8.5, 9.3, 9.8], "optB88-vdW": [-0.97, 0.46, 8.2, 9.0, 9.6], "RPBE": [-1.09, 0.41, 8.7, 9.4, 9.9], "bonds_at_the_saddle": "C–C 1.92 Å", "log10_prefactor": 13.0}, {"step": "CCH2CH2CCCH2CHC* → CCH2CH2CCCHCHC* + H*", "rev-vdW-DF2": [-0.16, 0.68, 7.8, 8.8, 9.5], "r²SCAN+rVV10": [-0.22, 0.69, 7.8, 8.8, 9.5], "optB88-vdW": [-0.06, 0.84, 6.2, 7.4, 8.4], "RPBE": [-0.02, 0.82, 6.4, 7.6, 8.5], "bonds_at_the_saddle": "C–H 1.55 Å", "log10_prefactor": 14.8}, {"step": "CCH2CH2CCCHCHC* → CCHCH2CCCHCHC* + H*", "rev-vdW-DF2": [-0.14, 0.5, 8.7, 9.5, 10.0], "r²SCAN+rVV10": [-0.2, 0.46, 9.1, 9.8, 10.3], "optB88-vdW": [-0.07, 0.58, 7.8, 8.8, 9.4], "RPBE": [0.02, 0.67, 6.9, 8.0, 8.7], "bonds_at_the_saddle": "C–H 1.56 Å", "log10_prefactor": 13.9}, {"step": "CCHCH2CCCHCHC* → CCH2CHC* + CCHCHC*", "rev-vdW-DF2": [-0.5, 0.86, 4.6, 6.2, 7.2], "r²SCAN+rVV10": [-0.59, 0.9, 4.2, 5.8, 6.9], "optB88-vdW": [-0.45, 0.92, 4.1, 5.7, 6.8], "RPBE": [-0.54, 0.88, 4.4, 6.0, 7.0], "bonds_at_the_saddle": "C–C 1.90 Å", "log10_prefactor": 13.7}, {"step": "CCH2CHC* → CCHCHC* + H*", "rev-vdW-DF2": [-0.41, 0.36, 10.3, 10.8, 11.1], "r²SCAN+rVV10": [-0.47, 0.34, 10.6, 11.0, 11.3], "optB88-vdW": [-0.33, 0.46, 9.3, 9.9, 10.4], "RPBE": [-0.29, 0.48, 9.1, 9.8, 10.3], "bonds_at_the_saddle": "C–H 1.50 Å", "log10_prefactor": 14.0}, {"step": "CO* + O* → CO2*", "times": "3", "rev-vdW-DF2": [1.39, 1.67, -4.9, -1.8, 0.4], "r²SCAN+rVV10": [1.45, 1.85, -6.7, -3.3, -0.9], "optB88-vdW": [1.46, 1.68, -5.0, -1.9, 0.3], "RPBE": [1.5, 1.68, -4.9, -1.8, 0.3], "bonds_at_the_saddle": "O–C 1.69 Å", "log10_prefactor": 12.9}, {"step": "CO2* → CO2(g)", "times": "3", "rev-vdW-DF2": [0.5, 0.5, 10.9, 11.8, 12.4], "r²SCAN+rVV10": [0.74, 0.74, 8.3, 9.7, 10.6], "optB88-vdW": [0.45, 0.45, 11.4, 12.2, 12.8], "RPBE": [-0.37, 0.0, 13.0, 13.1, 13.1], "log10_prefactor": 16.2}, {"step": "2 H* → H2*, with no saddle by assumption", "times": "4", "note": "Many starts of H2* fell apart as they relaxed on the learned potential PET-MAD, so the simulation lets it split and rejoin with no saddle, beside any path that has one. DFT didn't test that.", "reaction_energy_eV": {"rev-vdW-DF2": 0.71, "r²SCAN+rVV10": 0.77, "optB88-vdW": 0.67, "RPBE": 0.66}}, {"step": "H2* → H2(g)", "times": "4", "rev-vdW-DF2": [0.52, 0.52, 9.1, 9.9, 10.5], "r²SCAN+rVV10": [0.69, 0.69, 7.3, 8.5, 9.3], "optB88-vdW": [0.44, 0.44, 9.9, 10.6, 11.1], "RPBE": [0.28, 0.28, 11.6, 12.0, 12.3], "log10_prefactor": 14.5}, {"step": "Ru* → Ru(s)", "reaction_energy_eV": {"rev-vdW-DF2": -1.34, "r²SCAN+rVV10": -1.37, "optB88-vdW": -1.26, "RPBE": -1.24}}]}, {"dose": "N2O", "sum": "2 CCHCHC* + 19 N2O(g) → 8 CO2(g) + 2 H2(g) + 19 N2(g) + 3 O*", "steps": [{"step": "CCHCHC* → CHCHC* + C*", "times": "2", "rev-vdW-DF2": [0.28, 1.3, -0.4, 1.9, 3.6], "r²SCAN+rVV10": [0.14, 1.3, -0.4, 2.0, 3.6], "optB88-vdW": [0.3, 1.33, -0.7, 1.7, 3.4], "RPBE": [0.34, 1.35, -1.0, 1.5, 3.2], "bonds_at_the_saddle": "C–C 2.00 Å", "log10_prefactor": 13.4}, {"step": "N2O(g) → N2O*", "times": "19", "rev-vdW-DF2": [-1.25, 0.0, 5.1, 5.0, 5.0], "r²SCAN+rVV10": [-1.47, 0.0, 5.1, 5.0, 5.0], "optB88-vdW": [-1.22, 0.0, 5.1, 5.0, 5.0], "RPBE": [-0.2, 0.0, 3.6, 3.3, 3.1]}, {"step": "CHCHC* → CCHC* + H*", "times": "2", "rev-vdW-DF2": [0.09, 0.65, 7.6, 8.6, 9.3], "r²SCAN+rVV10": [0.06, 0.66, 7.5, 8.5, 9.2], "optB88-vdW": [0.17, 0.73, 6.7, 7.9, 8.7], "RPBE": [0.14, 0.7, 7.0, 8.1, 8.9], "bonds_at_the_saddle": "C–H 1.67 Å", "log10_prefactor": 14.3}, {"step": "CCHC* → CHC* + C*", "times": "2", "rev-vdW-DF2": [-0.33, 0.91, 4.3, 5.9, 7.1], "r²SCAN+rVV10": [-0.47, 0.86, 4.7, 6.3, 7.4], "optB88-vdW": [-0.3, 0.95, 3.9, 5.6, 6.8], "RPBE": [-0.27, 0.96, 3.7, 5.5, 6.7], "bonds_at_the_saddle": "C–C 1.90 Å", "log10_prefactor": 13.9}, {"step": "N2O* → N2* + O*", "times": "19", "rev-vdW-DF2": [-2.83, 0.04, 12.1, 12.2, 12.2], "r²SCAN+rVV10": [-2.99, 0.02, 12.3, 12.3, 12.4], "optB88-vdW": [-2.95, 0.04, 12.1, 12.2, 12.2], "RPBE": [-3.04, 0.08, 11.7, 11.9, 12.0], "bonds_at_the_saddle": "N–O 1.43 Å", "log10_prefactor": 12.6}, {"step": "CHC* → CH* + C*", "times": "2", "rev-vdW-DF2": [-0.3, 1.04, 2.1, 3.9, 5.3], "r²SCAN+rVV10": [-0.41, 1.07, 1.8, 3.7, 5.1], "optB88-vdW": [-0.32, 1.03, 2.2, 4.0, 5.4], "RPBE": [-0.26, 1.05, 2.0, 3.9, 5.2], "bonds_at_the_saddle": "C–C 2.12 Å", "log10_prefactor": 13.1}, {"step": "N2* → N2(g)", "times": "19", "rev-vdW-DF2": [0.74, 0.74, 8.0, 9.2, 10.1], "r²SCAN+rVV10": [0.84, 0.84, 7.0, 8.4, 9.3], "optB88-vdW": [0.73, 0.73, 8.1, 9.3, 10.2], "RPBE": [0.31, 0.31, 12.6, 13.0, 13.1], "log10_prefactor": 15.8}, {"step": "CH* → C* + H*", "times": "2", "rev-vdW-DF2": [0.05, 0.84, 5.2, 6.6, 7.6], "r²SCAN+rVV10": [-0.04, 0.82, 5.4, 6.8, 7.8], "optB88-vdW": [0.11, 0.9, 4.6, 6.1, 7.2], "RPBE": [0.12, 0.9, 4.7, 6.2, 7.2], "bonds_at_the_saddle": "C–H 1.62 Å", "log10_prefactor": 14.1}, {"step": "C* + O* → CO*", "times": "8", "rev-vdW-DF2": [0.25, 2.28, -10.4, -6.1, -3.2], "r²SCAN+rVV10": [0.44, 2.51, -12.7, -8.1, -4.8], "optB88-vdW": [0.18, 2.3, -10.6, -6.3, -3.3], "RPBE": [-0.21, 2.21, -9.6, -5.5, -2.6], "bonds_at_the_saddle": "C–O 1.77 Å", "log10_prefactor": 13.9}, {"step": "CO* + O* → CO2*", "times": "8", "values": "as above"}, {"step": "CO2* → CO2(g)", "times": "8", "values": "as above"}, {"step": "2 H* → H2*, with no saddle by assumption", "times": "2", "values": "as above"}, {"step": "H2* → H2(g)", "times": "2", "values": "as above"}]}]}, "competing_reactions": {"fastest_steps_of_each_reactant_and_ligand": {"Ru(cod)(CO)3*": [{"step": "Ru(cod)(CO)3* → Ru(cod)(CO)2* + CO*", "values": "as above"}, {"step": "Ru(cod)(CO)3* → Ru(cyclo[CCH2CH2CHCHCH2CH2CH])(CO)3* + H*", "rev-vdW-DF2": [-0.36, 0.36, 10.6, 11.0, 11.3], "r²SCAN+rVV10": [-0.44, 0.35, 10.8, 11.1, 11.4], "optB88-vdW": [-0.15, 0.51, 9.0, 9.7, 10.2], "RPBE": [0.13, 0.68, 7.2, 8.2, 8.9], "bonds_at_the_saddle": "C–H 1.52 Å", "log10_prefactor": 14.2}, {"step": "Ru(cod)(CO)3* + O* → Ru(cyclo[CCH2CH2CHCHCH2CH2CH])(CO)3* + OH*", "note": "Its top isn't a converged saddle, but is held where a learned potential's was.", "rev-vdW-DF2": [0.37, 1.99, -5.5, -2.0, 0.5], "r²SCAN+rVV10": [0.36, 2.07, -6.3, -2.7, -0.1], "optB88-vdW": [0.54, 2.03, -5.9, -2.3, 0.2], "RPBE": [0.8, 2.11, -6.8, -3.0, -0.4], "log10_prefactor": 15.5}, {"step": "Ru(cod)(CO)3* → Ru(cod)(CO)3(g)", "rev-vdW-DF2": [4.11, 4.11, -23.3, -15.6, -10.2], "r²SCAN+rVV10": [4.78, 4.78, -30.4, -21.5, -15.3], "optB88-vdW": [3.94, 3.94, -21.4, -14.1, -8.9], "RPBE": [1.34, 1.34, 6.3, 8.8, 10.5], "log10_prefactor": 20.6}], "N2O*": [{"step": "N2O* → NO* + N*", "rev-vdW-DF2": [-2.16, 0.07, 12.2, 12.3, 12.4], "r²SCAN+rVV10": [-2.24, 0.1, 11.9, 12.1, 12.2], "optB88-vdW": [-2.15, 0.07, 12.2, 12.4, 12.4], "RPBE": [-2.19, 0.05, 12.4, 12.5, 12.5], "bonds_at_the_saddle": "N–N 1.62 Å", "log10_prefactor": 12.9}, {"step": "N2O* → N2* + O*", "values": "as above"}, {"step": "N2O* → N2O(g)", "rev-vdW-DF2": [1.25, 1.25, 3.3, 5.6, 7.2], "r²SCAN+rVV10": [1.47, 1.47, 1.0, 3.7, 5.6], "optB88-vdW": [1.22, 1.22, 3.7, 5.9, 7.5], "RPBE": [0.2, 0.2, 13.0, 13.1, 13.1], "log10_prefactor": 16.6}], "cod*": [{"step": "cod* → cyclo[CCH2CH2CHCHCH2CH2CH]* + H*", "rev-vdW-DF2": [-0.43, 0.15, 12.5, 12.6, 12.7], "r²SCAN+rVV10": [-0.47, 0.15, 12.5, 12.6, 12.7], "optB88-vdW": [-0.38, 0.2, 12.0, 12.2, 12.4], "RPBE": [-0.34, 0.22, 11.8, 12.0, 12.2], "bonds_at_the_saddle": "C–H 1.54 Å", "log10_prefactor": 14.0}, {"step": "cod* + O* → cyclo[CCH2CH2CHCHCH2CH2CH]* + OH*", "rev-vdW-DF2": [0.3, 1.26, 1.0, 3.1, 4.7], "r²SCAN+rVV10": [0.33, 1.35, -0.1, 2.3, 4.0], "optB88-vdW": [0.32, 1.28, 0.7, 2.9, 4.5], "RPBE": [0.33, 1.28, 0.7, 2.9, 4.5], "bonds_at_the_saddle": "C–H 1.47 Å, H–O 1.27 Å", "log10_prefactor": 14.2}, {"step": "cod* → cod(g)", "rev-vdW-DF2": [2.36, 2.36, -7.3, -2.7, 0.5], "r²SCAN+rVV10": [2.85, 2.85, -12.5, -7.0, -3.1], "optB88-vdW": [2.04, 2.04, -3.9, 0.2, 3.0], "RPBE": [0.11, 0.11, 13.0, 13.1, 13.1], "log10_prefactor": 18.1}], "CO*": [{"step": "CO* → CO(g)", "rev-vdW-DF2": [2.03, 2.03, -5.3, -1.7, 0.8], "r²SCAN+rVV10": [2.22, 2.22, -7.3, -3.4, -0.6], "optB88-vdW": [1.99, 1.99, -4.8, -1.3, 1.1], "RPBE": [1.65, 1.65, -1.2, 1.7, 3.7], "log10_prefactor": 16.2}, {"step": "CO* → C* + O*", "rev-vdW-DF2": [-0.25, 2.03, -8.7, -5.1, -2.5], "r²SCAN+rVV10": [-0.44, 2.07, -9.1, -5.4, -2.8], "optB88-vdW": [-0.18, 2.13, -9.8, -5.9, -3.2], "RPBE": [0.21, 2.42, -12.9, -8.5, -5.4], "bonds_at_the_saddle": "C–O 1.77 Å", "log10_prefactor": 12.8}]}, "the_precursor_alone": {"about": "One dose and purge of the precursor on the clean face at 400 °C, in rev-vdW-DF2's simulation.", "gases_given_off_less_taken_up_per_nm2": {"H2(g)": 8.8, "CO(g)": 6.6, "Ru(cod)(CO)3(g)": -2.2}, "left_on_each_nm2": {"CCHCHC*": 4.3, "CCHC*": 0.15}, "one_of_its_routes": "Ru(cod)(CO)3(g) → Ru(s) + 2 CCHCHC* + 3 CO(g) + 4 H2(g)", "steps": [{"step": "Ru(cod)(CO)3(g) → Ru(cod)(CO)3*", "values": "as above"}, {"step": "Ru(cod)(CO)3* → Ru(cod)(CO)2* + CO*", "values": "as above"}, {"step": "Ru(cod)(CO)2* → Ru(cod)(CO)* + CO*", "values": "as above"}, {"step": "Ru(cod)(CO)* → Ru(cod)* + CO*", "values": "as above"}, {"step": "Ru(cod)* → Ru(cyclo[CCH2CH2CHCHCH2CH2CH])* + H*", "values": "as above"}, {"step": "Ru(cyclo[CCH2CH2CHCHCH2CH2CH])* → Ru* + cyclo[CCH2CH2CHCHCH2CH2CH]*", "values": "as above"}, {"step": "cyclo[CCH2CH2CHCHCH2CH2CH]* → cyclo[CCCH2CH2CHCHCH2CH2]* + H*", "values": "as above"}, {"step": "cyclo[CCCH2CH2CHCHCH2CH2]* → cyclo[CCCH2CH2CHCHCH2CH]* + H*", "values": "as above"}, {"step": "cyclo[CCCH2CH2CHCHCH2CH]* → cyclo[CCCH2CH2CCHCH2CH]* + H*", "values": "as above"}, {"step": "cyclo[CCCH2CH2CCHCH2CH]* → cyclo[CCCH2CH2CCCH2CH]* + H*", "values": "as above"}, {"step": "cyclo[CCCH2CH2CCCH2CH]* → CCH2CH2CCCH2CHC*", "values": "as above"}, {"step": "CCH2CH2CCCH2CHC* → CCH2CH2CCCHCHC* + H*", "values": "as above"}, {"step": "CCH2CH2CCCHCHC* → CCHCH2CCCHCHC* + H*", "values": "as above"}, {"step": "CCHCH2CCCHCHC* → CCH2CHC* + CCHCHC*", "values": "as above"}, {"step": "CCH2CHC* → CCHCHC* + H*", "values": "as above"}, {"step": "CO* → CO(g)", "times": "3", "values": "as above"}, {"step": "2 H* → H2*, with no saddle by assumption", "times": "4", "values": "as above"}, {"step": "H2* → H2(g)", "times": "4", "values": "as above"}, {"step": "Ru* → Ru(s)", "values": "as above"}]}, "by_thermodynamics": {"about": "Each reactant's most favourable overall reaction by itself or with the film, whatever its rate, among the calculated solids and this network's gases, by rev-vdW-DF2's free energy at 300 °C.", "Ru(cod)(CO)3": {"reaction": "Ru(cod)(CO)3(g) → Ru(s) + 13/2 C(s) + 3/2 CO2(g) + 3 CH4(g)", "electronic energy, and free energy at 200, 300 and 400 °C with each gas at 1 bar, in eV": {"rev-vdW-DF2": [-4.5, -6.75, -7.18, -7.59], "r²SCAN+rVV10": [-4.63, -6.88, -7.31, -7.72], "optB88-vdW": [-4.47, -6.72, -7.14, -7.55], "RPBE": [-4.09, -6.34, -6.77, -7.18]}, "agreement": "The functionals agree on the sign at 300 °C, where they differ by up to 0.54 eV, or 8% of its mean size."}, "N2O": {"reaction": "1/2 Ru(s) + N2O(g) → 1/2 RuO2(s) + N2(g)", "electronic energy, and free energy at 200, 300 and 400 °C with each gas at 1 bar, in eV": {"rev-vdW-DF2": [-2.04, -1.99, -1.97, -1.95], "r²SCAN+rVV10": [-2.28, -2.23, -2.21, -2.2], "optB88-vdW": [-2.26, -2.21, -2.19, -2.17], "RPBE": [-1.65, -1.6, -1.58, -1.56]}, "agreement": "The functionals agree on the sign at 300 °C, where they differ by up to 0.63 eV, or 32% of its mean size."}}, "decomposition_in_the_gas": {"method": "Single points in Gaussian bases in our DFT code, on PBE0-D3(BJ) structures, for the single steps that a search with the learned potential OrbMol-v2 found likeliest. Saddles have transition-state theory's rates, and bonds that break without one a ceiling, from rejoining at every collision. The rates are for 10 Pa of the vapour in 100 Pa of N2, and are forward ones alone, so less is lost where the products rejoin. Surfaces, chains and routes of several steps aren't counted, and can be far faster. Against 5 measured rates of silanes' and aluminium alkyls' eliminations at high pressure, the rates were off by a mean factor of 18.1 in ωB97M-V, 19.8 in PBE0-D3(BJ) and 86.0 in r²SCAN-D4. As free-energy barriers, in ωB97M-V, 8 differences between them of over 0.2 eV (0.68 on average) were 29% off, and 100% had the right sign. So ωB97M-V missed our pass mark (tenfold, with differences under 50% off and 85% right in sign). No transition metal's rate was checked, nor the slowing at low pressure. These rates aren't in the simulation.", "Ru(cod)(CO)3": {"fastest_at_400_°C": "Ru(cod)(CO)3 → Ru(cod)(CO)2 + CO", "doubts": ["A cyclic diene can pass its hydrogens to the metal and on to another ligand, or lose them as H2, in several steps, which the total lacks."], "log10 of a ceiling on the calculated channels' forward rate per second at 200, 300 and 400 °C": {"ωB97M-V": [3.3, 5.7, 6.6], "PBE0-D3(BJ)": [1.6, 4.5, 6.2], "r²SCAN-D4": [1.6, 4.5, 6.2], "ωB97M(2)": [2.2, 5.0, 6.4], "CCSD(T)": [3.5, 5.8, 6.6]}}, "N2O": {"fastest_at_400_°C": "N2O → N2 + O", "doubts": ["Some of these results are doubtful; see the notes after them."], "log10 of a ceiling on the calculated channels' forward rate per second at 200, 300 and 400 °C": {"ωB97M-V": [-8.2, -5.2, -3.2], "PBE0-D3(BJ)": [-12.3, -8.5, -5.9], "r²SCAN-D4": [-14.2, -10.2, -7.3], "ωB97M(2)": [-8.5, -5.5, -3.4], "CCSD(T)": [-7.4, -4.6, -2.6]}, "notes_on_the_results": {"doubts": ["The fastest channel, N2O → N2 + O, needs a change of spin, so its real rate may be lower by many powers of ten."]}}}}, "simulated_growth": {"about": "Simulated every 25 °C. Growth is the metal's atoms a nm² in the last cycle, and counts from 0.15. It's unlimited, as in chemical vapour deposition, if it's over 30 or if a dose of the precursor by itself still deposits over a quarter as much after 200 to 1,900 s of it, on the shared steps, which lack any traps or routes that this cycle's add. That deposit may then still be changing, by tenfold or more. What one reactant deposits otherwise is named at about that share, and etching is a net loss of the metal. Such rates assume an endless supply of gas. Self-limited growth needn't be saturated, since the cycle may clear the residues that stop a reactant by itself. A window is where growth is self-limited, the metal's share of the deposit is within 9 at.% of the film's, the precursor doesn't go on depositing with its residues, and no foreign solid is named. One is named only if it's favoured at the end of every dose (in unlimited growth, of the precursor's), among the elements and the incomplete set of compounds, nearly all binary, that were calculated. The face also has to hold over one atom a nm² of each of its foreign elements, even if only in whole ligands, so a solid may be favoured within a window too. Of several, the one that gains most for each of its atoms is named, though another may be more stable. Where the cycles swing, and no solid passes that test in all of them, one that passes it in over half of them is named. All four functionals put every checked deposition from a halide, a carbonyl or RuO4 too far uphill, by about half of its enthalpy's mean size, so a lack of growth, or etching, may be false even where they agree.", "doubt": "The precursor's carbon has no sink in the model's main runs, so any that stays shuts the face, and limits the growth by assumption. A lack of deposition by the precursor alone, or a window's upper end, is therefore no sign that it's stable. In the other limit, if its carbon can also become graphite with no barrier, which may be too easy, the precursor alone first goes on depositing at 325 °C in rev-vdW-DF2. Only bare C atoms and chains become graphite, so any other fragments can jam the face, and delay that by over 100 K. At 325 to 375 °C in rev-vdW-DF2; 325 °C in r²SCAN+rVV10; 350 to 400 °C in optB88-vdW the cycles don't settle, but swing, and their mean is given. Such swings need the model's uniform layer, and may not be real. Whether rev-vdW-DF2 has a window rests on which adsorbates are assumed to crowd each other.", "rev-vdW-DF2": {"outcomes": {"50 °C": "no growth of Ru", "75 to 275 °C": "no growth of Ru, with solid C favoured", "300 °C": "self-limited growth, with solid C favoured", "325 °C": "no growth of Ru, with solid C favoured", "350 to 375 °C": "self-limited growth, with solid C favoured", "400 to 625 °C": "self-limited growth", "650 °C": "etching"}, "°C": [100, 150, 200, 250, 300, 350, 400], "Ru in a cycle": [0, 0, 0, 0, 0.2, 0.23, 2.3], "Ru from the precursor alone, with no sink for its carbon": [0, 0, 0, 0, 0, 0, 0], "Ru from the precursor alone, if its residues can form solids, and its carbon graphite, with no barrier": [0, 0, 0, 0, 0, 2.2, 2.7], "where_the_layer_swings_from_cycle_to_cycle_so_that_the_last_ones'_mean_is_given": "325 to 375 °C", "C left in broken ligands by its first dose": [12, 17, 18, 18, 18, 18, 18], "at_275_°C_where_the_cycles_give_no_growth": {"left_on_each_nm2": {"O*": 14, "CCHCHC*": 4.3}, "most_limiting_step": "CCHCHC* → CHCHC* + C*, in the dose and purge of N2O. Its barrier on the bare face is 1.30 eV. Made ten times faster both ways, it raises the growth a few cycles later from 0.002 to 0.0043, the most of 30 tried that pile up no residue. Over the last 20 of 200 more cycles the mean growth is 0.0045 with that haste, and 0.002 without."}}, "r²SCAN+rVV10": {"outcomes": {"50 to 75 °C": "no growth of Ru, with solid RuO2 favoured", "100 to 325 °C": "no growth of Ru, with solid C favoured", "350 to 650 °C": "self-limited growth"}, "°C": [100, 150, 200, 250, 300, 350, 400], "Ru in a cycle": [0, 0, 0, 0, 0, 2.1, 2.3], "Ru from the precursor alone, with no sink for its carbon": [0.012, 0, 0, 0, 0, 0, 0], "Ru from the precursor alone, if its residues can form solids, and its carbon graphite, with no barrier": [0.012, 0, 0, 0, 0, 2.2, 2.3], "where_the_layer_swings_from_cycle_to_cycle_so_that_the_last_ones'_mean_is_given": "325 °C", "C left in broken ligands by its first dose": [11, 13, 18, 18, 18, 18, 18], "at_325_°C_where_the_cycles_give_no_growth": {"left_on_each_nm2": {"O*": 12, "CCHCHC*": 3.9, "C*": 0.29, "CCHC*": 0.18}}}, "optB88-vdW": {"outcomes": {"50 °C": "no growth of Ru, with solid RuO2 favoured", "75 to 300 °C": "no growth of Ru, with solid C favoured", "325 °C": "self-limited growth, with solid C favoured", "350 °C": "no growth of Ru, with solid C favoured", "375 °C": "self-limited growth, with solid C favoured", "400 to 600 °C": "self-limited growth", "625 °C": "no growth of Ru", "650 °C": "etching; the precursor by itself deposits more if its residues can form RuC (which is unstable to its elements at 300 °C, and so stands for an impure film)"}, "°C": [100, 150, 200, 250, 300, 350, 400], "Ru in a cycle": [0, 0, 0, 0, 0, 0.13, 1.2], "Ru from the precursor alone, with no sink for its carbon": [0, 0, 0, 0, 0, 0, 0], "Ru from the precursor alone, if its residues can form solids, and its carbon graphite, with no barrier": [0, 0, 0, 0, 0, 0, 2.2], "where_the_layer_swings_from_cycle_to_cycle_so_that_the_last_ones'_mean_is_given": "350 to 400 °C", "C left in broken ligands by its first dose": [15, 20, 20, 19, 18, 18, 18], "at_300_°C_where_the_cycles_give_no_growth": {"left_on_each_nm2": {"O*": 14, "CCHCHC*": 4.2, "CCHCH2CCCHCHC*": 0.12}, "most_limiting_step": "None was found within a few cycles, but making N2O* → N2* + O* ten times faster both ways helps later. Over the last 20 of 200 more cycles the mean growth is 0.18 with that haste, and 0.049 without. No other step was followed so long."}}, "RPBE": {"outcomes": {"50 °C": "no growth of Ru", "75 to 350 °C": "no growth of Ru, with solid C favoured", "375 to 425 °C": "self-limited growth, with solid C favoured", "450 to 650 °C": "self-limited growth"}, "°C": [100, 150, 200, 250, 300, 350, 400], "Ru in a cycle": [0, 0, 0, 0, 0, 0, 1.0], "Ru from the precursor alone, with no sink for its carbon": [0, 0.017, 0, 0, 0, 0, 0], "Ru from the precursor alone, if its residues can form solids, and its carbon graphite, with no barrier": [0, 0.017, 0, 0, 0, 0, 0], "C left in broken ligands by its first dose": [14, 19, 19, 19, 19, 19, 18], "at_350_°C_where_the_cycles_give_no_growth": {"left_on_each_nm2": {"O*": 8.1, "CCHCHC*": 3.3, "CCHCHCC*": 0.75, "N*": 0.64}}}, "rev-vdW-DF2, if every adsorbate crowds every other": {"50 °C": "no growth of Ru, with solid RuO2 favoured", "75 to 375 °C": "no growth of Ru, with solid C favoured", "400 °C": "no growth of Ru, with solid RuO2 favoured", "425 °C": "no growth of Ru, with solid C favoured", "450 °C": "self-limited growth, with solid C favoured", "475 °C": "no growth of Ru, with solid RuO2 favoured", "500 °C": "etching, with solid RuO2 favoured", "525 to 650 °C": "etching"}}, "one_simulated_cycle": {"about": "Cycle 100 of rev-vdW-DF2's simulation at 400 °C, on each nm². Only the largest amounts are given.", "doses": [{"dose": "Ru(cod)(CO)3", "gases_given_off_less_taken_up": {"H2(g)": 8.8, "CO(g)": 4.4, "CO2(g)": 2.5, "Ru(cod)(CO)3(g)": -2.3, "HCN(g)": 0.48, "H2O(g)": 0.061, "cod(g)": 0.018}, "left_after_its_purge": {"O*": 10, "CCHCHC*": 4.0, "CCHCHCC*": 0.2, "CCHCH2CCCHCHC*": 0.1}}, {"dose": "N2O", "gases_given_off_less_taken_up": {"N2O(g)": -37, "N2(g)": 36, "CO2(g)": 16, "H2(g)": 4.3, "CO(g)": 1.3, "NO(g)": 0.5, "H2O(g)": 0.15}, "left_after_its_purge": {"O*": 13, "CN*": 0.48}}]}, "simulated_window_up_to_400_°C": {"rev-vdW-DF2": "400 °C", "r²SCAN+rVV10": "350 to 400 °C", "optB88-vdW": "400 °C", "RPBE": "none", "agreement": "The functionals disagree on whether there is one.", "rev-vdW-DF2, if every adsorbate crowds every other": "none", "what the precursor's own deposition leaves of each window if its carbon can also become graphite with no barrier": {"rev-vdW-DF2": "none", "r²SCAN+rVV10": "none", "optB88-vdW": "none"}, "caveat": "Within rev-vdW-DF2's window, a long dose of the precursor by itself favours solid C. It might go on decomposing on that solid, which the model can't show, so a real window may end far lower.", "solids_within_a_cycle": "At 400 °C rev-vdW-DF2 favours solid C after Ru(cod)(CO)3, by 1.14 eV an atom. The model keeps such atoms on top, for another dose to remove, so a real film may be less pure, or that solid.", "self-limited growth, without the window's other conditions": {"rev-vdW-DF2": "300 and 350 to 400 °C", "r²SCAN+rVV10": "350 to 400 °C", "optB88-vdW": "325 and 375 to 400 °C", "RPBE": "375 to 400 °C"}}}